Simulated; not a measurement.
{"formula": "SrRhPtGa2", "space_group": "I-4m2", "property": "plasma frequency and Fermi velocity", "method": {"name": "r²SCAN", "program": "The DFT code and BoltzTraP2 26.3.1", "known_error": "In our tests on 28 metals, its plasma frequencies missed the measured ones by 13% in the median and were mostly too high, most of all in the magnets Fe and FeSn, at 1.7 and 2.6 times the measured."}, "notes": ["BoltzTraP2 interpolated the bands from 444 irreducible k-points. The sums over the Fermi surface are at 300 K, without spin–orbit coupling. The plasma frequency is Drude's, unscreened. All electrons are taken to have one mean free path λ, which isn't calculated. Correlations that make electrons heavier are left out."], "values": {"plasma_frequency_eV": 4.38, "rms_fermi_velocity_1e5_m_per_s": 6.12, "resistivity_times_mean_free_path_1e-16_ohm_m2": 17.1, "lowest_plasma_frequency_eV": 3.8, "highest_plasma_frequency_eV": 5.36, "resistivity_times_mean_free_path_along_best_axis_1e-16_ohm_m2": 12.8, "resistivity_times_mean_free_path_along_worst_axis_1e-16_ohm_m2": 20.7}, "structure": {"cell": {"a": 4.251, "c": 10.72}, "sites": [["Sr", "2a", 0, 0, 0], ["Rh", "2c", 0, 0.5, 0.25], ["Pt", "2d", 0, 0.5, 0.75], ["Ga", "4e", 0, 0, 0.3704]], "relaxed_in": "r²SCAN", "starting_structure": "a calculated one from the Alexandria database"}, "ground_state": {"method": "r²SCAN", "program": "dft", "energy_above_hull_meV_per_atom": 32, "magnetic_order": "none"}, "notes_on_the_results": {"notes": ["The plasma frequency is 3.80 eV in the ab plane and 5.36 along c, with a root mean square of 4.38. On their own k-mesh, these sums have 0.38 states per eV and atom at the Fermi level.", "The resistivity times λ is 20.7 × 10⁻¹⁶ Ω m² in the ab plane and 12.8 along c, with a harmonic mean of 17.1."]}, "run_times": {"this_property": ["r²SCAN single point with band energies, 5 runs (5 atoms, 512 k-points): from 14 s (bands at 89 k-points) to 21 s (bands at 187 k-points) on 4 vCPUs (AMD EPYC), summing to 93 s.", "BoltzTraP2, band interpolation and Boltzmann transport, 3 runs (5 atoms, 4 bands): from 7 s (89 irreducible k-points) to 8 s (444 irreducible k-points) on 4 vCPUs (Intel Xeon), summing to 23 s.", "Together these used 7.7 vCPU-minutes."]}}